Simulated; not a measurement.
{"series": "A film of tetragonal (P4mm) PbTiO₃ (001), 17 cation planes thick, at the polar bulk's lattice, between Ni-ended NiAl(001) electrodes", "what_changes": "the film's endings", "about": "These values are gathered from the members' own records, and the series may have further members that aren't given here. A pair of members is compared in the methods that have both. The methods disagree on it if two put it in opposite orders, each by more than any stated margin, and it's otherwise too close to tell if one is within that margin. Signs are counted likewise. A percentage is null where the mean size is within the margin. Agreement between methods doesn't show that they're right.", "quantities": [{"quantity": "the electron barrier at the top electrode, with the polarisation pointing towards it, with HSE06's band edges, in eV", "methods_and_checks": ["Each is a shorted, periodic stack at 0 K, relaxed in r²SCAN+rVV10 in VASP from one domain, with interfaces that the learned potential PET-MAD proposed. The other methods are single points on that structure. The electrodes are strained onto the film, by amounts and in cells that can differ between members. An alloy is one ordered arrangement. A stack with an electrode of pure Fe, Co or Ni has collinear spin, and any other has no spin, even if it's magnetic. A barrier is the distance from the Fermi level to the film's band edge, extrapolated to its outermost cations along the straight line of the electrostatic potential at its middle's atoms, whose slope is the field. In a polar (001) fluorite that line is fitted with a tail from each face, which falls to 31% a plane, so its field is the one that the middle would have without the faces' distortions. The values with HSE06's edges are r²SCAN+rVV10's, moved by HSE06's shift of the edge in the film's bulk, so for one bulk their changes are r²SCAN+rVV10's own. These ideal interfaces miss our marks against measured ones, which are rough, oxidised and full of defects. Our 52 barriers with HSE06's edges are a mean of 0.6 eV (28%) off, counting three that we couldn't calculate as wholly wrong, and their changes between electrodes 0.47 eV (94%), with 71% of signs right. In GaN the Fermi level always came out too near the valence band, by up to 1.2 eV. In our own tests, HSE06 in the whole stack differed from its edges alone by a mean of 0.15 eV, and by up to 0.7 (25%). An electrode twice as thick moved two stacks' barriers by up to 0.07 eV (3%), and Quantum ESPRESSO matched VASP's PBEsol barriers to a mean of 0.01 eV (under 1%). Faces of nearly the same energy can have very different barriers, and the search can miss a lower one. Between HfO₂, Hf₀.₅Zr₀.₅O₂ and ZrO₂ on one electrode, beyond the usual shift between those films, 30% of the barriers differed by over 0.25 eV (14% of their mean), and the worst by 2.5 eV, which can reverse the change on switching. So such a difference may come from the face that was found, and not from the film or electrode."], "members": [{"member": "ending in PbO", "note": "It has doubts on a band edge that may pin a lower method.", "HSE06's edges on r²SCAN+rVV10's line-up": 0.97}, {"member": "ending in TiO₂", "note": "It has doubts on the k-mesh. "}]}, {"quantity": "the electron barrier at the top electrode, with the polarisation pointing towards it, in eV", "methods_and_checks": ["Each is a shorted, periodic stack at 0 K, relaxed in r²SCAN+rVV10 in VASP from one domain, with interfaces that the learned potential PET-MAD proposed. The other methods are single points on that structure. The electrodes are strained onto the film, by amounts and in cells that can differ between members. An alloy is one ordered arrangement. A stack with an electrode of pure Fe, Co or Ni has collinear spin, and any other has no spin, even if it's magnetic. A barrier is the distance from the Fermi level to the film's band edge, extrapolated to its outermost cations along the straight line of the electrostatic potential at its middle's atoms, whose slope is the field. In a polar (001) fluorite that line is fitted with a tail from each face, which falls to 31% a plane, so its field is the one that the middle would have without the faces' distortions. These ideal interfaces miss our marks against measured ones, which are rough, oxidised and full of defects. Our 52 barriers with HSE06's edges are a mean of 0.6 eV (28%) off, counting three that we couldn't calculate as wholly wrong, and their changes between electrodes 0.47 eV (94%), with 71% of signs right. In GaN the Fermi level always came out too near the valence band, by up to 1.2 eV. In our own tests, HSE06 in the whole stack differed from its edges alone by a mean of 0.15 eV, and by up to 0.7 (25%). An electrode twice as thick moved two stacks' barriers by up to 0.07 eV (3%), and Quantum ESPRESSO matched VASP's PBEsol barriers to a mean of 0.01 eV (under 1%). Faces of nearly the same energy can have very different barriers, and the search can miss a lower one. Between HfO₂, Hf₀.₅Zr₀.₅O₂ and ZrO₂ on one electrode, beyond the usual shift between those films, 30% of the barriers differed by over 0.25 eV (14% of their mean), and the worst by 2.5 eV, which can reverse the change on switching. So such a difference may come from the face that was found, and not from the film or electrode."], "members": [{"member": "ending in PbO", "note": "It has doubts on a band edge that may pin a lower method.", "r²SCAN+rVV10": 0.45, "PBEsol": 0.3, "LDA": 0.23, "RPBE": 0.32}, {"member": "ending in TiO₂", "note": "It has doubts on the k-mesh. ", "r²SCAN+rVV10": -0.41, "PBEsol": -0.39, "LDA": -0.39, "RPBE": -0.39}], "agreement": {"margin": 0.05, "all methods": {"on_each_member's_sign": {"agree": 2, "disagree": 0}, "on_each_pair's_order": {"agree": 1, "disagree": 0}}, "PBEsol against r²SCAN+rVV10": {"on_each_member's_sign": {"agree": 2, "disagree": 0}, "on_each_pair's_order": {"agree": 1, "disagree": 0}, "mean_difference": -0.065, "mean_absolute_difference_as_percent_of_the_mean_size": 19.8, "mean_absolute_difference_in_changes_between_members_as_percent_of_their_mean_size": 19.8}, "LDA against r²SCAN+rVV10": {"on_each_member's_sign": {"agree": 2, "disagree": 0}, "on_each_pair's_order": {"agree": 1, "disagree": 0}, "mean_difference": -0.1, "mean_absolute_difference_as_percent_of_the_mean_size": 27.9, "mean_absolute_difference_in_changes_between_members_as_percent_of_their_mean_size": 27.9}, "RPBE against r²SCAN+rVV10": {"on_each_member's_sign": {"agree": 2, "disagree": 0}, "on_each_pair's_order": {"agree": 1, "disagree": 0}, "mean_difference": -0.055, "mean_absolute_difference_as_percent_of_the_mean_size": 17.4, "mean_absolute_difference_in_changes_between_members_as_percent_of_their_mean_size": 17.4}}}, {"quantity": "the electron barrier at the top electrode, with the polarisation pointing away from it, with HSE06's band edges, in eV", "methods_and_checks": ["Each is a shorted, periodic stack at 0 K, relaxed in r²SCAN+rVV10 in VASP from one domain, with interfaces that the learned potential PET-MAD proposed. The other methods are single points on that structure. The electrodes are strained onto the film, by amounts and in cells that can differ between members. An alloy is one ordered arrangement. A stack with an electrode of pure Fe, Co or Ni has collinear spin, and any other has no spin, even if it's magnetic. A barrier is the distance from the Fermi level to the film's band edge, extrapolated to its outermost cations along the straight line of the electrostatic potential at its middle's atoms, whose slope is the field. In a polar (001) fluorite that line is fitted with a tail from each face, which falls to 31% a plane, so its field is the one that the middle would have without the faces' distortions. The values with HSE06's edges are r²SCAN+rVV10's, moved by HSE06's shift of the edge in the film's bulk, so for one bulk their changes are r²SCAN+rVV10's own. These ideal interfaces miss our marks against measured ones, which are rough, oxidised and full of defects. Our 52 barriers with HSE06's edges are a mean of 0.6 eV (28%) off, counting three that we couldn't calculate as wholly wrong, and their changes between electrodes 0.47 eV (94%), with 71% of signs right. In GaN the Fermi level always came out too near the valence band, by up to 1.2 eV. In our own tests, HSE06 in the whole stack differed from its edges alone by a mean of 0.15 eV, and by up to 0.7 (25%). An electrode twice as thick moved two stacks' barriers by up to 0.07 eV (3%), and Quantum ESPRESSO matched VASP's PBEsol barriers to a mean of 0.01 eV (under 1%). Faces of nearly the same energy can have very different barriers, and the search can miss a lower one. Between HfO₂, Hf₀.₅Zr₀.₅O₂ and ZrO₂ on one electrode, beyond the usual shift between those films, 30% of the barriers differed by over 0.25 eV (14% of their mean), and the worst by 2.5 eV, which can reverse the change on switching. So such a difference may come from the face that was found, and not from the film or electrode."], "members": [{"member": "ending in PbO", "note": "It has doubts on a band edge that may pin a lower method.", "HSE06's edges on r²SCAN+rVV10's line-up": 1.65}, {"member": "ending in TiO₂", "note": "It has doubts on the k-mesh. ", "HSE06's edges on r²SCAN+rVV10's line-up": 1.16}]}, {"quantity": "the electron barrier at the top electrode, with the polarisation pointing away from it, in eV", "methods_and_checks": ["Each is a shorted, periodic stack at 0 K, relaxed in r²SCAN+rVV10 in VASP from one domain, with interfaces that the learned potential PET-MAD proposed. The other methods are single points on that structure. The electrodes are strained onto the film, by amounts and in cells that can differ between members. An alloy is one ordered arrangement. A stack with an electrode of pure Fe, Co or Ni has collinear spin, and any other has no spin, even if it's magnetic. A barrier is the distance from the Fermi level to the film's band edge, extrapolated to its outermost cations along the straight line of the electrostatic potential at its middle's atoms, whose slope is the field. In a polar (001) fluorite that line is fitted with a tail from each face, which falls to 31% a plane, so its field is the one that the middle would have without the faces' distortions. These ideal interfaces miss our marks against measured ones, which are rough, oxidised and full of defects. Our 52 barriers with HSE06's edges are a mean of 0.6 eV (28%) off, counting three that we couldn't calculate as wholly wrong, and their changes between electrodes 0.47 eV (94%), with 71% of signs right. In GaN the Fermi level always came out too near the valence band, by up to 1.2 eV. In our own tests, HSE06 in the whole stack differed from its edges alone by a mean of 0.15 eV, and by up to 0.7 (25%). An electrode twice as thick moved two stacks' barriers by up to 0.07 eV (3%), and Quantum ESPRESSO matched VASP's PBEsol barriers to a mean of 0.01 eV (under 1%). Faces of nearly the same energy can have very different barriers, and the search can miss a lower one. Between HfO₂, Hf₀.₅Zr₀.₅O₂ and ZrO₂ on one electrode, beyond the usual shift between those films, 30% of the barriers differed by over 0.25 eV (14% of their mean), and the worst by 2.5 eV, which can reverse the change on switching. So such a difference may come from the face that was found, and not from the film or electrode."], "members": [{"member": "ending in PbO", "note": "It has doubts on a band edge that may pin a lower method.", "r²SCAN+rVV10": 1.12, "PBEsol": 0.93, "RPBE": 0.97}, {"member": "ending in TiO₂", "note": "It has doubts on the k-mesh. ", "r²SCAN+rVV10": 0.64, "PBEsol": 0.5, "LDA": 0.47, "RPBE": 0.53}]}, {"quantity": "the upward polarisation in the film's middle, as a share of the bulk's at the same strain, after relaxing from the upward state", "methods_and_checks": ["Each is a shorted, periodic stack at 0 K, relaxed in r²SCAN+rVV10 in VASP from one domain, with interfaces that the learned potential PET-MAD proposed. The other methods are single points on that structure. The electrodes are strained onto the film, by amounts and in cells that can differ between members. An alloy is one ordered arrangement. A stack with an electrode of pure Fe, Co or Ni has collinear spin, and any other has no spin, even if it's magnetic. The barriers' changes on switching also miss our mark. Eight are a mean of 0.7 eV (130%) from measured ones, which is worse than guessing no change. SrRuO₃'s screening length on BaTiO₃ is 2.1 and 3.4 times two measured ones. An electrode twice as thick moved two stacks' changes by 0.05 eV (14 and 10%). Faces of nearly the same energy can have very different barriers, and the search can miss a lower one. Between HfO₂, Hf₀.₅Zr₀.₅O₂ and ZrO₂ on one electrode, beyond the usual shift between those films, 30% of the barriers differed by over 0.25 eV (14% of their mean), and the worst by 2.5 eV, which can reverse the change on switching. So such a difference may come from the face that was found, and not from the film or electrode."], "members": [{"member": "ending in PbO", "note": "It has doubts on a band edge that may pin a lower method.", "r²SCAN+rVV10": 0.91}, {"member": "ending in TiO₂", "note": "It has doubts on the k-mesh. ", "r²SCAN+rVV10": 0.76}]}, {"quantity": "the top electrode's electron barrier with the polarisation pointing away from it, less that with it pointing towards it, in eV", "methods_and_checks": ["Each is a shorted, periodic stack at 0 K, relaxed in r²SCAN+rVV10 in VASP from one domain, with interfaces that the learned potential PET-MAD proposed. The other methods are single points on that structure. The electrodes are strained onto the film, by amounts and in cells that can differ between members. An alloy is one ordered arrangement. A stack with an electrode of pure Fe, Co or Ni has collinear spin, and any other has no spin, even if it's magnetic. A barrier is the distance from the Fermi level to the film's band edge, extrapolated to its outermost cations along the straight line of the electrostatic potential at its middle's atoms, whose slope is the field. In a polar (001) fluorite that line is fitted with a tail from each face, which falls to 31% a plane, so its field is the one that the middle would have without the faces' distortions. A cubic electrode on a perovskite starts from one registry in both polarities, and otherwise each polarity has its own lowest interfaces. A change in their bonding can outweigh the imperfect screening, and reverse the sign. The barriers' changes on switching also miss our mark. Eight are a mean of 0.7 eV (130%) from measured ones, which is worse than guessing no change. SrRuO₃'s screening length on BaTiO₃ is 2.1 and 3.4 times two measured ones. An electrode twice as thick moved two stacks' changes by 0.05 eV (14 and 10%). Faces of nearly the same energy can have very different barriers, and the search can miss a lower one. Between HfO₂, Hf₀.₅Zr₀.₅O₂ and ZrO₂ on one electrode, beyond the usual shift between those films, 30% of the barriers differed by over 0.25 eV (14% of their mean), and the worst by 2.5 eV, which can reverse the change on switching. So such a difference may come from the face that was found, and not from the film or electrode."], "members": [{"member": "ending in PbO", "note": "It has doubts on a band edge that may pin a lower method.", "r²SCAN+rVV10": 0.68, "PBEsol": 0.63, "LDA": 0.65, "RPBE": 0.65}, {"member": "ending in TiO₂", "note": "It has doubts on the k-mesh. "}]}, {"quantity": "the top electrode's effective screening length, in Å", "methods_and_checks": ["Each is a shorted, periodic stack at 0 K, relaxed in r²SCAN+rVV10 in VASP from one domain, with interfaces that the learned potential PET-MAD proposed. The other methods are single points on that structure. The electrodes are strained onto the film, by amounts and in cells that can differ between members. An alloy is one ordered arrangement. A stack with an electrode of pure Fe, Co or Ni has collinear spin, and any other has no spin, even if it's magnetic. A barrier is the distance from the Fermi level to the film's band edge, extrapolated to its outermost cations along the straight line of the electrostatic potential at its middle's atoms, whose slope is the field. In a polar (001) fluorite that line is fitted with a tail from each face, which falls to 31% a plane, so its field is the one that the middle would have without the faces' distortions. The effective screening length is ε₀ times the barrier's change on switching, over the displacement field's. A cubic electrode on a perovskite starts from one registry in both polarities, and otherwise each polarity has its own lowest interfaces. A change in their bonding can outweigh the imperfect screening, and reverse the sign. The barriers' changes on switching also miss our mark. Eight are a mean of 0.7 eV (130%) from measured ones, which is worse than guessing no change. SrRuO₃'s screening length on BaTiO₃ is 2.1 and 3.4 times two measured ones. An electrode twice as thick moved two stacks' changes by 0.05 eV (14 and 10%). Faces of nearly the same energy can have very different barriers, and the search can miss a lower one. Between HfO₂, Hf₀.₅Zr₀.₅O₂ and ZrO₂ on one electrode, beyond the usual shift between those films, 30% of the barriers differed by over 0.25 eV (14% of their mean), and the worst by 2.5 eV, which can reverse the change on switching. So such a difference may come from the face that was found, and not from the film or electrode."], "members": [{"member": "ending in PbO", "note": "It has doubts on a band edge that may pin a lower method.", "r²SCAN+rVV10": 0.036}, {"member": "ending in TiO₂", "note": "It has doubts on the k-mesh. "}]}, {"quantity": "the field along the polarisation, in MV/cm", "methods_and_checks": ["Each is a shorted, periodic stack at 0 K, relaxed in r²SCAN+rVV10 in VASP from one domain, with interfaces that the learned potential PET-MAD proposed. The other methods are single points on that structure. The electrodes are strained onto the film, by amounts and in cells that can differ between members. An alloy is one ordered arrangement. A stack with an electrode of pure Fe, Co or Ni has collinear spin, and any other has no spin, even if it's magnetic. A barrier is the distance from the Fermi level to the film's band edge, extrapolated to its outermost cations along the straight line of the electrostatic potential at its middle's atoms, whose slope is the field. In a polar (001) fluorite that line is fitted with a tail from each face, which falls to 31% a plane, so its field is the one that the middle would have without the faces' distortions. A cubic electrode on a perovskite starts from one registry in both polarities, and otherwise each polarity has its own lowest interfaces. A change in their bonding can outweigh the imperfect screening, and reverse the sign. The barriers' changes on switching also miss our mark. Eight are a mean of 0.7 eV (130%) from measured ones, which is worse than guessing no change. SrRuO₃'s screening length on BaTiO₃ is 2.1 and 3.4 times two measured ones. An electrode twice as thick moved two stacks' changes by 0.05 eV (14 and 10%). Faces of nearly the same energy can have very different barriers, and the search can miss a lower one. Between HfO₂, Hf₀.₅Zr₀.₅O₂ and ZrO₂ on one electrode, beyond the usual shift between those films, 30% of the barriers differed by over 0.25 eV (14% of their mean), and the worst by 2.5 eV, which can reverse the change on switching. So such a difference may come from the face that was found, and not from the film or electrode."], "members": [{"member": "ending in PbO", "note": "It has doubts on a band edge that may pin a lower method.", "r²SCAN+rVV10": -2.05, "PBEsol": -1.92, "LDA": -1.98, "RPBE": -1.98}, {"member": "ending in TiO₂", "note": "It has doubts on the k-mesh. "}]}]}